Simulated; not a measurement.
{"formula": "BiSc3S6", "space_group": "P2_1/m", "property": "core-level binding energy in X-ray photoemission", "of": {"line": "Sc 2p3/2"}, "method": {"name": "HSE06 without the valence electrons' spin–orbit coupling, with a core electron taken out of one atom in a supercell of 60 atoms, and the valence electrons relaxed (ΔSCF)", "program": "dft", "known_error": "In our tests without moments, this calculation in HSE06 missed 25 measured lines of B to Ti by 0.45 eV on average, mostly on the low side."}, "notes": ["The hole leaves the supercell charged. The DFT code adds 0.21 eV for its periodic images, with the electrons' permittivity of 8.6 to 9.6 that it gives in r²SCAN.", "Counted from the valence band's top, an energy tells as much of that top as of the atom's charge, and a spectrum that is counted from the Fermi level would lie higher.", "The sites of Sc are numbered as the structure lists them, and a value without a site is the mean over its atoms.", "The energies are the calculation's own, with no measured line to set their scale. In the supercell, the DFT code's search for a lower state of the electrons was off. Satellites, vibrations and surfaces are left out.", "The remaining notes are on the crystal's structure and ground state.", "Without spin–orbit coupling, the gap in r²SCAN of a compound of Pb, Bi or Po can be far wider than the real one, as it is in PbTe and Bi₂Te₃.", "With spin–orbit coupling a gap in r²SCAN is usually too narrow, so it needn't be nearer the real one than the gap without."], "values": {"binding_energy_from_the_valence_band_top_eV": 399.15, "binding_energy_from_the_valence_band_top_by_site_eV": {"Sc1": 399.13, "Sc2": 399.2, "Sc3": 399.12}, "counted_from": "the valence band's top"}, "structure": {"cell": {"a": 10.748, "b": 3.813, "c": 10.882, "beta": 109.63}, "sites": [["Bi", "2e", 0.0355, 0.25, 0.1917], ["Sc", "2e", 0.1607, 0.25, 0.5858], ["Sc", "2e", 0.4416, 0.25, 0.337], ["Sc", "2e", 0.6693, 0.25, 0.9953], ["S", "2e", 0.1223, 0.25, 0.97], ["S", "2e", 0.3911, 0.25, 0.5576], ["S", "2e", 0.4801, 0.25, 0.1144], ["S", "2e", 0.7215, 0.25, 0.7715], ["S", "2e", 0.7976, 0.25, 0.247], ["S", "2e", 0.9197, 0.25, 0.5837]], "relaxed_in": "r²SCAN", "starting_structure": "a calculated one from the Alexandria database"}, "ground_state": {"method": "r²SCAN", "program": "dft", "energy_above_hull_meV_per_atom": 47, "magnetic_order": "none"}, "notes_on_the_results": {"notes": ["The same calculation in plain r²SCAN gives a mean of 401.72 eV. Part of that difference is the core's own, and alike in all of the element's crystals.", "The energies include +0.08 eV, by which a finer search of the k-points moves their zero in the ground state's own functional."]}, "run_times": {"this_property": ["HSE06 single point (20 atoms, 18 k-points): 52 s on 16 vCPUs (Intel Xeon).", "r²SCAN DFPT permittivity and Born charges with their ground state (20 atoms, 48 k-points, further k-points of its own for the field's response): 58 s on 16 vCPUs (Intel Xeon).", "pydefect, image-charge correction: 2 s on 4 vCPUs (Intel Xeon).", "HSE06 ΔSCF core-level binding energy from a ground state and a spin-polarised core-hole run, 3 runs (60 atoms, 6 k-points): 29 to 44 min each on 32 vCPUs (Intel Xeon), summing to 1.8 h.", "r²SCAN single point (20 atoms, 18 k-points): 13 s on 4 vCPUs (Intel Xeon).", "r²SCAN ΔSCF core-level binding energy from a ground state and a spin-polarised core-hole run, 3 runs (60 atoms, 6 k-points): 2.4 to 4.0 min each on 16 vCPUs (Intel Xeon), summing to 9.5 min.", "Together these used 61 vCPU-hours."]}}